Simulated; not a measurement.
{"formula": "Cs3Ag2AcF9", "space_group": "P-3m1", "property": "plasma frequency and Fermi velocity", "method": {"name": "r²SCAN", "program": "The DFT code and BoltzTraP2 26.3.1", "known_error": "In our tests on 28 metals, its plasma frequencies missed the measured ones by 13% in the median and were mostly too high, most of all in the magnets Fe and FeSn, at 1.7 and 2.6 times the measured."}, "notes": ["BoltzTraP2 interpolated the bands from 210 irreducible k-points. The sums over the Fermi surface are at 300 K, without spin–orbit coupling. The plasma frequency is Drude's, unscreened. All electrons are taken to have one mean free path λ, which isn't calculated. Correlations that make electrons heavier are left out.", "These are the figures of the magnetic order that is given, and can change much with that order.", "The remaining notes are on the crystal's structure and ground state.", "Without a U, r²SCAN can turn an insulating oxide or halide with moments into a metal.", "r²SCAN can give a metal moments that are too large, or that the real one lacks, and can choose the wrong order."], "caution": "The crystal's structure or ground state is in some doubt; see the notes after the results.", "structure": {"cell": {"a": 6.501, "c": 8.369}, "sites": [["Cs", "1a", 0, 0, 0], ["Cs", "2d", "1/3", "2/3", 0.2824], ["Ag", "2d", "1/3", "2/3", 0.8458], ["Ac", "1b", 0, 0, 0.5], ["F", "3e", 0.5, 0, 0], ["F", "6i", 0.1675, 0.8325, 0.6758]], "relaxed_in": "r²SCAN", "starting_structure": "a calculated one from the Alexandria database"}, "values": {"plasma_frequency_eV": 0.54, "rms_fermi_velocity_1e5_m_per_s": 1.02, "resistivity_times_mean_free_path_1e-16_ohm_m2": 195, "lowest_plasma_frequency_eV": 0.38, "highest_plasma_frequency_eV": 0.6, "resistivity_times_mean_free_path_along_best_axis_1e-16_ohm_m2": 167, "resistivity_times_mean_free_path_along_worst_axis_1e-16_ohm_m2": 294, "spin_polarisation_of_current_percent": -100}, "ground_state": {"method": "r²SCAN", "program": "dft", "energy_above_hull_meV_per_atom": 72, "magnetic_order": "ferromagnetic", "kind_of_order_is_decided_in_this_method": false}, "notes_on_the_results": {"notes": ["The plasma frequency is 0.60 eV in the ab plane and 0.38 along c, with a root mean square of 0.54.", "The resistivity times λ is 167 × 10⁻¹⁶ Ω m² in the ab plane and 294 along c, with a harmonic mean of 195.", "The mean plasma frequency is 0.00 eV for the majority spin and 0.54 eV for the minority spin, which add in squares. In these sums the two spins have 0.00 and 0.22 states per eV and atom. With one relaxation time, the current's spin polarisation is 100%, in favour of the minority spin.", "The remaining notes are on the crystal's structure and ground state.", "The magnetic order is undecided, since the lowest states are too close to rank with confidence.", "The Ag ions lie on a symmetry axis and, by a rough count from the net moment, may have their d level partly filled. Uniform strains that split it led to no clearly lower state, but no run started from a Jahn–Teller distortion that alternates from ion to ion. So r²SCAN could have missed a gap that needs such a distortion, or an order of the orbitals or charges.", "The ground state's Fermi level lies about 0.2 eV below a gap of about 3.2 eV, with 1 hole between them for every 15 atoms."]}, "run_times": {"this_property": ["r²SCAN single point with band energies, 5 runs (15 atoms, 288 k-points, spin-polarised): from 43 s (bands at 38 k-points) to 2.6 min (bands at 320 k-points) on 16 vCPUs, summing to 7.1 min.", "BoltzTraP2, band interpolation and Boltzmann transport, 3 runs (15 atoms, 4 bands): from 3 s (38 irreducible k-points) to 3 s (210 irreducible k-points) on 4 vCPUs (AMD EPYC), summing to 9 s.", "Together these used 1.9 vCPU-hours."]}}